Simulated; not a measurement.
{"formula": "Y2GaSnGe", "space_group": "Pmmn", "property": "orbital make-up of the electronic states", "method": {"name": "r²SCAN, with Löwdin's projections of the states", "program": "our DFT code", "known_error": "In our tests on 61 crystals, our DFT code and VASP agreed within 0.05 eV on a centre and 1 point on a share nine times in ten, but another choice of orbitals often changes a share by 10 to 60% of itself, and typically moves a centre by 0.1 eV, or by 0.3 for an early metal's d and 0.7 for a metal's p."}, "notes": ["Our DFT code projects the states on free atoms' orbitals, made orthogonal by Löwdin's method, and our own script averages over energy, so counts and shares are approximate.", "A shell's centre is the mean energy of the middle 80% of its filled states, over all its element's atoms, and its marks are the means around their 10% and 90% points. Its count includes its share of the bonds, so a formally empty shell has one too.", "Energies are from the Fermi level, and states are counted down to −17 eV. A shell may have gaps between its marks, so its centre is a mean and needn't be a level. Weight in a distant band can pull a mark far out, and the centre too.", "Densities of states are of both spins, and are converged to about 5%, except beside narrow peaks and in dips. Those at the Fermi level are averaged over about 0.1 eV, so beside a steep edge they take in its tail.", "The rest of the states lies in shells that aren't named, such as most elements' outer s, or in no orbital, as between the atoms. Most metals' empty p shells aren't projected on, so their neighbours' counts and shares take in part of that weight.", "The d shell of Y is wide enough to take in part of the neighbours' states, so its weight in the filled states and at the Fermi level can be too high.", "These states are calculated without spin–orbit coupling, which would split Sn 5p."], "values": {"filled_shells": {"Y 4d": {"electrons_per_atom": 2.1, "centre_eV": -1.95, "lower_mark_eV": -7.0, "upper_mark_eV": -0.3}, "Ga 4s": {"electrons_per_atom": 1.1, "centre_eV": -6.52, "lower_mark_eV": -9.7, "upper_mark_eV": -2.2}, "Ga 4p": {"electrons_per_atom": 2.4, "centre_eV": -2.69, "lower_mark_eV": -8.1, "upper_mark_eV": -0.5}, "Sn 5s": {"electrons_per_atom": 1.3, "centre_eV": -7.4, "lower_mark_eV": -10.0, "upper_mark_eV": -2.3}, "Sn 5p": {"electrons_per_atom": 2.6, "centre_eV": -2.98, "lower_mark_eV": -7.1, "upper_mark_eV": -1.0}, "Ge 4s": {"electrons_per_atom": 1.4, "centre_eV": -8.47, "lower_mark_eV": -10.1, "upper_mark_eV": -3.5}, "Ge 4p": {"electrons_per_atom": 3.0, "centre_eV": -2.59, "lower_mark_eV": -6.1, "upper_mark_eV": -0.8}}, "states_at_the_fermi_level_per_eV_per_atom": 0.44, "mean_states_per_eV_per_atom_in_ranges_from_the_fermi_level": {"−1.5 to 0 eV": 0.61, "−0.3 to 0 eV": 0.52, "0 to 0.3 eV": 0.42, "0 to 1.5 eV": 0.36}, "shares_at_the_fermi_level_percent": {"Y 4d": 59, "Ga 4p": 13, "Ge 4p": 10, "Sn 5p": 8, "Sn 5s": 2, "Ga 4s": 1, "Ge 4s": 1, "the rest": 5}, "states_at_the_fermi_level_per_eV_per_atom_of_its_element": {"Y 4d": 0.65, "Ga 4s": 0.026, "Ga 4p": 0.29, "Sn 5s": 0.05, "Sn 5p": 0.19, "Ge 4s": 0.025, "Ge 4p": 0.23}}, "structure": {"origin_choice": 2, "cell": {"a": 4.236, "b": 8.656, "c": 6.337}, "sites": [["Y", "4e", 0.25, 0.5325, 0.2468], ["Ga", "2a", 0.25, 0.25, 0.5523], ["Sn", "2b", 0.25, 0.75, 0.7276], ["Ge", "2a", 0.25, 0.25, 0.9445]], "relaxed_in": "r²SCAN", "starting_structure": "a calculated one from the Alexandria database"}, "ground_state": {"method": "r²SCAN", "program": "our DFT code", "energy_above_hull_meV_per_atom": 69, "magnetic_order": "none"}, "notes_on_the_results": {"notes": ["Within 1.5 eV of the Fermi level the density of states, per eV and atom and averaged over about 0.1 eV, is highest (0.80) at −0.65 eV. It stays above half of that from −2.93 to +0.23 eV, which reaches beyond those 1.5 eV. Within 1.5 eV of the Fermi level it is lowest (0.23) at +0.40 eV."]}, "run_times": {"this_property": ["Our DFT code, r²SCAN single point with density of states (10 atoms, 216 k-points, 1,408-point k-mesh for the density of states): 28 s on 16 vCPUs (AMD EPYC)."]}}